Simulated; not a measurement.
{"formula": "SrRuAsF", "space_group": "P4/nmm", "property": "optical response and colour of a metal", "method": {"name": "r²SCAN", "program": "dft", "known_error": "In our tests on 21 metals, its reflectance near 633 nm missed the measured one by 4 percentage points in the median, but by 19 to 28 in copper, TiN and AuAl₂, and in an earlier test by 38 in VN."}, "notes": ["The spectrum is that of independent particles, without local fields or spin–orbit coupling. The free electrons' damping isn't calculated, but taken as 0.1 eV. The transitions between bands are smeared by 0.1 eV, and their lifetimes, which would smooth peaks and dips, are left out.", "A reflectance is a flat surface's at normal incidence, and the colour is that of its mirror reflection in daylight. They and ε are means over polarisations. The film is free-standing and has that mean ε, and the sunlight is AM1.5G. The sphere is far smaller than the wavelength, and a value for a range is a mean over photon energy. The dip is the lowest clear local minimum from 390 to 750 nm, and its place is only rough.", "The lowest plasmon is taken as the first energy at which ε₁ rises through zero with an ε₂ under 2, or under 5 if that zero is sharp. The strongest peak of energy loss can lie far higher."], "values": {"unscreened_plasma_energy_of_free_electrons_eV": 2.45, "least_unscreened_plasma_energy_over_polarisations_eV": 0.11, "polarisation_of_plasmon_and_onset": "across c", "lowest_plasmon_eV": 4.01, "interband_onset_eV": null, "width_of_clear_window_above_plasmon_eV": 0.0, "reflectance_percent": {"450 nm": 32, "550 nm": 47, "633 nm": 42, "650 nm": 40}, "permittivity_at_633_nm": {"ε1": 15, "ε2": 13}, "dip_in_reflectance": {"wavelength_nm": 430, "reflectance_percent": 28}, "interband_ε2": {"0.5 eV": 1.6, "0.75 eV": 4.4, "1 eV": 4.0, "1.25 eV": 4.3, "1.5 eV": 4.1, "2 eV": 14, "3 eV": 8.0, "5 eV": 3.2}, "colour_CIELAB": {"L*": 72, "a*": -6, "b*": 12, "C*": 13}, "sunlight_absorbed_by_an_opaque_piece_percent": 64, "daylight_through_a_10_nm_film_percent": 29, "width_of_hyperbolic_range_eV": 0.26, "absorption_of_a_small_sphere_in_water_um2_per_um3": {"400 to 700 nm": 15, "700 to 1350 nm": 3.4}, "mean_interband_ε2_from_800_to_2500_nm": 4.0}, "structure": {"origin_choice": 2, "cell": {"a": 4.126, "c": 8.619}, "sites": [["Sr", "2c", 0.25, 0.25, 0.3402], ["Ru", "2a", 0.75, 0.25, 0], ["As", "2c", 0.25, 0.25, 0.8514], ["F", "2b", 0.75, 0.25, 0.5]], "relaxed_in": "r²SCAN", "starting_structure": "a calculated one from the Alexandria database"}, "ground_state": {"method": "r²SCAN", "program": "dft", "energy_above_hull_meV_per_atom": 0, "magnetic_order": "none"}, "notes_on_the_results": {"notes": ["The free electrons' plasma energy is 2.45 eV (3.0 across c and 0.1 along c). The plasmon is given for light polarised across c, where the crystal conducts best. That polarisation's ε₁ first rises through zero at 0.76 eV, but with an ε₂ of 8.6 that is too damped to count as a plasmon. The lowest zero that is sharp, or has little loss, is the plasmon at 4.01 eV. By axis, the lowest plasmons are: 4.01 eV (a zero at 0.76 eV is too damped) across c and none under 8 eV (a zero at 7.42 eV is too damped) along c.", "Up to 8 eV, the mean ε₂ of the transitions between bands has local peaks of 19 at 2.2 eV, 10 at 3.2 eV and 7.4 at 5.7 eV. For light polarised across c, the ε₂ of the transitions between bands is already over 1 at 0.3 eV, the lowest energy that is looked at, so no onset is given. It is over 1 at the plasmon, so no clear window, in which it would stay under 1, opens there.", "At 633 nm, by axis, ε is 16 + 16i across c and 12 + 6.7i along c. Depending on the polarisation, it reflects 45% across c and 35% along c, a contrast of 10 points.", "Between 0.5 and 5 eV, a small sphere of it in water absorbs with its most prominent peak at 3.88 eV, where its cross-section for each volume is 62 μm² per μm³ and ε is −1.9 + 3.9i for the polarisation that absorbs most. The sphere's plasmon needs ε₁ near −3.5 and a small ε₂.", "From 0.3 eV, the lowest energy that is looked at, to 0.56 eV the crystal is hyperbolic: ε₁ is negative for one polarisation and positive for another, and in both larger in size than ε₂. The loss matters least at 0.39 eV, where ε is −41 + 15i across c and 7.6 + 0.26i along c. Its upper end is set by the negative ε₁, and just beyond it ε is −9.0 + 9.0i across c."]}, "run_times": {"this_property": ["r²SCAN single point with independent-particle optics (8 atoms, 432 k-points, 114 bands, k·p interpolation between the k-points): 60 s on 4 vCPUs (AMD EPYC)."]}}